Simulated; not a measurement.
{"material": "amorphous SiO₂/largely crystalline HfO₂ with an oxide layer of 75% La and 25% Zr", "family": "dipole layers between amorphous silica and largely crystalline hafnia", "design": {"dopant": "La", "codopant": "Zr", "share": 25}, "added_cations_1e14_per_cm2": {"La": 5.44, "Zr": 1.81}, "method": "Learned potentials made this structure. NEP89 quenched the two films, and PET-MAD relaxed them, and then, with every mass set to 25 u, melted the middle of the stack at 5000 K, held it at 3200 K for 4.5 ps, cooled it to 1400 K in 9 ps and then to 100 K, and relaxed it. r²SCAN at 500 eV (PAW, Γ point, dipole correction) then relaxed it for up to 12 steps, towards 0.12 eV/Å. Atoms tagged 0 stayed where the potentials put them, and those tagged 2 moved as one body. The undoped stacks' and crystalline oxides' values were calculated beforehand in the DFT code, with the same PAW files. A threshold shift is the vacuum step of a blank, which is the same stack with a layer of HfO₂, less this stack's.", "check_against_measurements": "This method missed its check: for six elements, differences between mean shifts were 0.32 V off, where 0.25 was allowed and predicting no change gives 0.44. That supports a large change's direction, and not its size. The other quantities are unchecked. No measured shift was compared for Zr.", "limits": "There is no silicon channel, gate metal or fixed charge, and the layer was put at the interface by hand. The potentials have no explicit long-range electrostatics. PET-MAD's energies favour large dipoles more than r²SCAN's do, so it probably exaggerates differences between layers. The slab's free faces can set its gap. The melt's height is fixed by an assumed volume for each oxide, which the added thickness mostly repeats.", "note": "This is one small glass. Its step scatters from glass to glass by 0.6 to 1.2 V, depending on the layer, so only the mean of many is a prediction. A state's shares are as the DFT code divides it among the atoms, and another division would give other shares.", "zero_of_the_shifts": "The blank only adds HfO₂ to HfO₂, which should shift nothing, yet its vacuum step lies 0.26 ± 0.05 V from that of the stack with no layer, for an unknown cause. So the zero of these shifts is unsure by about that much, and those from the blank were mostly more negative than the measured ones.", "threshold_shift_of_all_cells_V": {"mean": -0.582, "standard_error": 0.071, "cells": 128, "mean_from_the_stack_with_no_layer": -0.317}, "r2SCAN": {"vacuum_step_hafnia_less_silica_eV": -1.284, "slab_gap_eV": 3.758, "highest_filled_state_shares": {"Si": 0.01, "O": 0.95, "Hf": 0.02, "La": 0.02, "Zr": 0.01}, "lowest_empty_state_shares": {"Si": 0.0, "O": 0.42, "Hf": 0.57, "La": 0.01, "Zr": 0.0}, "threshold_shift_V": -0.738, "largest_force_left_eV_per_angstrom": 0.115, "dopants": {"La": {"effective_coordination_number": 5.23, "oxygen_bond_angstrom": 2.42, "share_of_its_oxygens_on_Si": 0.27, "share_of_its_oxygens_on_Hf": 0.68}, "Zr": {"effective_coordination_number": 5.16, "oxygen_bond_angstrom": 2.07, "share_of_its_oxygens_on_Si": 0.0, "share_of_its_oxygens_on_Hf": 0.82}}, "Si_O_Si_bridges": 45, "oxygens_on_one_Si": 6, "O_O_bonds": 0}, "structure_from_the_learned_potentials": {"cell_angstrom": [10.5, 10.5, 29.0], "elements": "Si O O Si O O Si O O O O O O O O O O O Si Si O Si O O O O Si Si O O Si O O Si Si O Si O Si Si O O O O Si Si O O O O O O O Si Si O O O Si Si Si O O Si O O O Si O O O Si O Hf Hf O Hf O O O Hf O O Hf O O O O O O Hf Hf Hf O O O O Hf O Hf Hf O O Hf Hf O O Hf O Hf Hf O Hf O Hf O Hf O O O O O Hf O O Hf O O O Hf O O O O O O O O O O O Hf O Hf O O La Zr La O O O O La Zr La O O O La O La O O O", "tags": "110110010111001001101111011001000100010100000111100100100011011010001010111222122112212221121211222211121221122221121111221122121121211221221112111111111111111111111", "positions_angstrom": [[4.198, 9.809, 11.256], [3.735, 6.669, 9.591], [6.627, 9.704, 5.209], [9.433, 1.851, 11.454], [9.641, 5.624, 11.006], [6.718, 4.893, 7.403], [4.509, 2.993, 8.116], [5.879, 2.928, 8.957], [7.6, 8.615, 7.501], [9.122, 3.237, 12.236], [5.365, 5.85, 11.626], [7.082, 9.925, 9.839], [5.556, 5.339, 5.065], [1.045, 4.351, 5.726], [4.09, 9.83, 9.668], [8.348, 3.036, 8.066], [1.243, 9.675, 5.34], [7.586, 4.406, 10.154], [0.711, 5.903, 10.822], [0.204, 8.68, 6.116], [4.385, 8.227, 11.597], [7.086, 10.251, 11.426], [2.721, 10.292, 11.834], [0.816, 7.089, 9.681], [4.457, 6.346, 7.185], [8.043, 1.046, 11.626], [5.006, 6.979, 10.59], [7.862, 9.688, 6.286], [9.864, 2.401, 6.029], [1.261, 4.409, 10.32], [4.021, 10.445, 8.225], [7.293, 3.114, 5.618], [2.915, 6.08, 5.092], [0.917, 2.966, 9.663], [3.371, 5.82, 8.248], [4.822, 3.277, 6.536], [7.117, 3.914, 8.646], [0.169, 0.935, 12.07], [1.555, 5.878, 5.982], [8.482, 4.656, 11.529], [3.652, 4.265, 8.665], [3.831, 10.454, 5.105], [1.917, 5.953, 7.563], [3.85, 1.557, 8.315], [6.113, 4.17, 6.064], [1.37, 0.399, 11.055], [6.306, 7.491, 9.678], [9.798, 1.997, 18.619], [5.507, 0.089, 11.812], [1.891, 1.73, 5.958], [5.171, 9.845, 7.244], [1.856, 1.729, 10.236], [8.015, 0.734, 6.774], [0.844, 2.901, 6.462], [8.07, 8.781, 13.894], [9.223, 9.119, 5.608], [2.683, 10.059, 7.39], [0.941, 3.118, 8.076], [0.083, 8.47, 9.275], [7.468, 8.509, 9.123], [2.395, 0.167, 5.903], [9.657, 8.48, 14.147], [7.094, 7.572, 14.477], [8.362, 2.306, 6.595], [0.726, 9.698, 10.178], [4.749, 7.971, 5.186], [0.517, 7.113, 5.724], [4.431, 6.442, 5.571], [9.004, 8.228, 9.594], [0.293, 8.938, 7.723], [9.934, 2.354, 10.011], [5.069, 9.499, 5.645], [3.57, 5.921, 14.098], [6.143, 2.022, 19.865], [0.319, 8.877, 15.938], [3.578, 9.105, 22.115], [4.696, 7.357, 22.404], [6.061, 0.354, 23.876], [2.286, 7.3, 19.87], [3.577, 5.61, 22.116], [4.693, 0.356, 22.401], [4.95, 5.571, 18.404], [7.307, 1.468, 16.914], [7.359, 9.099, 23.505], [3.578, 2.108, 22.114], [10.233, 7.249, 20.257], [8.829, 5.603, 22.116], [6.105, 2.1, 21.918], [8.503, 0.35, 23.927], [7.407, 7.455, 20.05], [8.874, 7.388, 18.61], [2.11, 9.104, 23.509], [1.101, 5.606, 19.763], [3.254, 3.858, 23.928], [7.574, 10.145, 14.645], [7.351, 9.016, 17.966], [8.503, 3.848, 23.925], [4.693, 3.858, 22.402], [8.508, 7.352, 23.933], [7.356, 2.099, 23.502], [3.689, 3.857, 18.533], [4.679, 0.607, 15.822], [9.857, 0.146, 16.362], [2.108, 2.106, 23.504], [3.75, 7.24, 18.359], [0.812, 3.856, 23.878], [8.83, 9.099, 22.115], [1.057, 8.929, 19.737], [8.922, 3.803, 16.367], [9.947, 7.351, 22.407], [9.943, 3.851, 22.402], [0.859, 9.095, 21.924], [7.358, 5.6, 23.505], [9.742, 9.36, 19.001], [6.128, 9.161, 19.742], [3.26, 7.358, 23.935], [1.047, 2.285, 19.694], [5.004, 2.256, 18.216], [2.232, 2.378, 18.068], [4.96, 0.349, 20.344], [6.106, 9.098, 21.92], [6.066, 7.352, 23.878], [5.501, 2.334, 16.196], [2.274, 3.939, 20.046], [6.062, 3.854, 23.876], [2.108, 5.606, 23.508], [1.616, 8.782, 17.762], [0.855, 2.1, 21.92], [4.936, 3.827, 20.29], [8.985, 4.022, 18.352], [6.106, 5.601, 21.92], [4.64, 9.145, 18.268], [0.856, 5.6, 21.922], [10.216, 3.938, 20.224], [10.248, 5.623, 18.266], [3.254, 0.357, 23.926], [8.828, 2.099, 22.112], [7.408, 3.637, 19.611], [0.816, 7.351, 23.883], [0.812, 0.356, 23.877], [7.438, 0.467, 19.728], [6.369, 5.619, 19.795], [4.944, 7.381, 20.196], [9.944, 0.35, 22.402], [9.387, 7.584, 16.68], [4.054, 3.83, 16.342], [5.843, 5.46, 13.813], [2.593, 5.363, 15.757], [8.589, 1.923, 14.969], [2.446, 5.518, 17.947], [1.37, 6.454, 12.157], [7.672, 9.023, 12.293], [7.719, 5.708, 18.248], [2.458, 7.861, 13.511], [8.675, 0.327, 18.038], [9.725, 5.76, 15.109], [1.969, 9.697, 15.177], [1.019, 4.4, 15.221], [1.574, 0.347, 19.801], [2.843, 0.242, 17.227], [4.111, 7.321, 16.384], [5.889, 8.999, 16.097], [1.252, 7.02, 15.335], [6.539, 3.086, 14.695], [7.915, 5.288, 12.881]]}, "structure_after_r2SCAN": {"cell_angstrom": [10.5, 10.5, 29.0], "elements": "Si O O Si O O Si O O O O O O O O O O O Si Si O Si O O O O Si Si O O Si O O Si Si O Si O Si Si O O O O Si Si O O O O O O O Si Si O O O Si Si Si O O Si O O O Si O O O Si O Hf Hf O Hf O O O Hf O O Hf O O O O O O Hf Hf Hf O O O O Hf O Hf Hf O O Hf Hf O O Hf O Hf Hf O Hf O Hf O Hf O O O O O Hf O O Hf O O O Hf O O O O O O O O O O O Hf O Hf O O La Zr La O O O O La Zr La O O O La O La O O O", "tags": "110110010111001001101111011001000100010100000111100100100011011010001010111222122112212221121211222211121221122221121111221122121121211221221112111111111111111111111", "positions_angstrom": [[4.073, 9.842, 11.227], [3.636, 6.763, 9.538], [6.627, 9.704, 5.209], [9.339, 1.85, 11.425], [9.551, 5.66, 11.236], [6.718, 4.893, 7.403], [4.509, 2.993, 8.116], [5.881, 2.929, 8.956], [7.6, 8.615, 7.501], [8.977, 3.21, 12.228], [5.243, 5.826, 11.421], [6.928, 10.082, 9.678], [5.556, 5.339, 5.065], [1.045, 4.351, 5.726], [3.96, 9.781, 9.643], [8.348, 3.036, 8.066], [1.243, 9.675, 5.34], [7.58, 4.442, 10.13], [0.585, 5.953, 10.804], [0.204, 8.68, 6.116], [4.328, 8.276, 11.604], [6.884, 10.349, 11.275], [2.617, 10.319, 11.834], [0.564, 7.025, 9.561], [4.457, 6.346, 7.185], [7.941, 1.041, 11.606], [4.907, 7.073, 10.526], [7.862, 9.688, 6.286], [9.864, 2.401, 6.029], [1.122, 4.448, 10.314], [4.021, 10.445, 8.225], [7.293, 3.114, 5.618], [2.915, 6.08, 5.092], [0.841, 2.99, 9.663], [3.371, 5.82, 8.248], [4.822, 3.277, 6.536], [7.117, 3.914, 8.646], [0.062, 0.931, 12.028], [1.555, 5.878, 5.982], [8.356, 4.654, 11.571], [3.652, 4.265, 8.665], [3.831, 10.454, 5.105], [1.917, 5.953, 7.563], [3.85, 1.557, 8.315], [6.113, 4.17, 6.064], [1.28, 0.419, 11.034], [6.21, 7.602, 9.64], [8.985, 2.01, 18.339], [5.333, 0.258, 11.672], [1.891, 1.73, 5.958], [5.171, 9.845, 7.244], [1.783, 1.76, 10.244], [8.015, 0.734, 6.774], [0.844, 2.901, 6.462], [7.47, 8.759, 13.662], [9.223, 9.119, 5.608], [2.683, 10.059, 7.39], [0.941, 3.118, 8.076], [-0.011, 8.498, 9.263], [7.382, 8.611, 9.109], [2.395, 0.167, 5.903], [9.038, 8.459, 13.94], [6.463, 7.574, 14.214], [8.362, 2.306, 6.595], [0.693, 9.693, 10.158], [4.749, 7.971, 5.186], [0.517, 7.113, 5.724], [4.431, 6.442, 5.571], [8.907, 8.406, 9.643], [0.293, 8.938, 7.723], [9.855, 2.369, 9.996], [5.069, 9.499, 5.645], [3.143, 5.834, 13.905], [5.32, 2.03, 19.525], [-0.347, 8.886, 15.649], [2.714, 9.135, 21.764], [3.832, 7.386, 22.052], [5.197, 0.384, 23.525], [1.483, 7.307, 19.548], [2.713, 5.64, 21.764], [3.83, 0.385, 22.05], [4.143, 5.635, 18.012], [6.531, 1.428, 16.596], [6.495, 9.129, 23.153], [2.714, 2.138, 21.762], [9.426, 7.26, 19.913], [7.965, 5.632, 21.764], [5.241, 2.13, 21.566], [7.64, 0.379, 23.575], [6.577, 7.476, 19.743], [8.069, 7.415, 18.315], [1.247, 9.134, 23.157], [0.296, 5.632, 19.412], [2.39, 3.887, 23.576], [6.929, 10.14, 14.343], [6.616, 9.018, 17.667], [7.639, 3.878, 23.574], [3.829, 3.888, 22.05], [7.644, 7.381, 23.581], [6.492, 2.129, 23.151], [2.892, 3.882, 18.186], [3.956, 0.585, 15.44], [9.156, 0.164, 16.095], [1.244, 2.136, 23.152], [2.912, 7.328, 17.985], [-0.052, 3.886, 23.526], [7.966, 9.129, 21.764], [0.282, 8.969, 19.431], [8.177, 3.776, 16.081], [9.084, 7.381, 22.056], [9.08, 3.881, 22.051], [-0.005, 9.124, 21.573], [6.495, 5.63, 23.153], [8.974, 9.404, 18.741], [5.33, 9.19, 19.419], [2.396, 7.388, 23.583], [0.245, 2.313, 19.365], [4.174, 2.218, 17.871], [1.414, 2.428, 17.732], [4.12, 0.376, 19.999], [5.243, 9.127, 21.569], [5.202, 7.381, 23.526], [4.775, 2.287, 15.864], [1.46, 3.977, 19.704], [5.198, 3.884, 23.524], [1.244, 5.636, 23.156], [0.959, 8.798, 17.491], [-0.009, 2.129, 21.568], [4.1, 3.862, 19.924], [8.174, 4.034, 18.061], [5.242, 5.631, 21.568], [3.905, 9.19, 17.926], [-0.008, 5.63, 21.57], [9.39, 3.975, 19.886], [9.459, 5.61, 17.898], [2.39, 0.387, 23.575], [7.964, 2.128, 21.76], [6.559, 3.66, 19.256], [-0.047, 7.38, 23.532], [-0.051, 0.386, 23.526], [6.617, 0.49, 19.388], [5.521, 5.66, 19.439], [4.1, 7.416, 19.835], [9.08, 0.38, 22.051], [8.715, 7.664, 16.447], [3.337, 3.792, 16.028], [5.359, 5.335, 13.591], [1.95, 5.303, 15.414], [7.926, 1.927, 14.659], [1.67, 5.552, 17.574], [1.348, 6.67, 11.984], [7.285, 8.992, 12.037], [6.923, 5.742, 17.926], [2.206, 7.992, 13.564], [7.923, 0.333, 17.726], [9.105, 5.765, 14.938], [1.284, 9.784, 14.935], [0.384, 4.374, 14.846], [0.807, 0.389, 19.473], [2.13, 0.316, 16.954], [3.325, 7.506, 15.988], [5.218, 9.05, 15.802], [0.648, 7.05, 15.073], [5.837, 3.022, 14.368], [7.633, 5.179, 12.898]]}, "run_times": ["melt and quench of 2 cells with the learned potential PET-MAD, 64 runs (165 atoms): 2,070 to 5,464 s each on 4 vCPUs (AMD EPYC, Intel Xeon).", "r²SCAN relaxation, 128 runs (165 atoms): 116 to 907 s each on 16 vCPUs (AMD EPYC, Intel Xeon).", "HSE06 single point, 4 runs (165 atoms): 551 to 879 s each on 16 vCPUs (AMD EPYC, Intel Xeon)."]}